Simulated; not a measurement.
{"formula": "Cu2TiTe3", "space_group": "C2/m", "property": "point defect", "of": {"defect": "Cu on Ti's site"}, "method": {"name": "HSE06 supercell at one k-point, with the atoms held where r²SCAN left them after a search in PBEsol, and corrected for its size", "program": "VASP 6.6.1, with our DFT code for the band gap and the permittivities, our DFT code for the step to the valence-band top, and pydefect 0.10.1 for the correction", "known_error": "This sort of defect wasn't checked systematically, but donors' levels deeper than 0.1 eV were 0.3 eV from measured ones on average, and anion vacancies' 0.5 eV; those tests had no host whose gap r²SCAN closes. Any check of this hybrid's levels against measurement, here or in the notes, used r²SCAN's step from the supercell's highest filled level to the valence-band top. None was repeated with the hybrid's own step, which is used here. That step is calculated in our DFT code, and is taken to be the same in VASP."}, "notes": ["Charges from −1 to −3 were calculated, in a supercell of 48 atoms whose images lie 10.8 Å apart. There, at one mean-value k-point, away from Γ, VASP relaxed eleven defect structures with PBEsol, and then, with r²SCAN, the best at each charge that the defect held. A relaxation stops, often at its first step in the second functional, once it is predicted to gain under 4 meV more in the first or 8 meV in the second, and that gain is counted. One that runs out of steps may have up to 50 meV left. The size correction (after Kumagai and Oba) uses a static permittivity of 14 to 35 by axis, from our DFT code's perturbation theory with r²SCAN. That functional gives this crystal next to no gap, so the permittivity is a rough one, from a coarse k-mesh that avoids the points of high symmetry.", "The remaining notes are on the crystal's structure and ground state.", "r²SCAN puts Cu's and Ag's filled d levels too high, so such a compound's gap is typically 0.6 to 1.1 eV too narrow, and can close."], "caution": "Some of these results are doubtful; see the notes after them.", "structure": {"cell": {"a": 19.987, "b": 4.003, "c": 7.179, "beta": 97.69}, "sites": [["Cu", "4i", 0.0456, 0, 0.1521], ["Cu", "4i", 0.2852, 0, 0.575], ["Ti", "4i", 0.3537, 0, 0.9393], ["Te", "4i", 0.0859, 0, 0.8317], ["Te", "4i", 0.2481, 0, 0.2117], ["Te", "4i", 0.4158, 0, 0.6369]], "relaxed_in": "r²SCAN", "starting_structure": "a measured one from the Crystallography Open Database"}, "values": {"host_band_gap_eV": 0.4, "stable_charges": [0, -1, -2, -3], "further_charges_may_be_stable": true, "transition_levels": [{"charges": "0/-1", "above_valence_band_eV": null, "below_conduction_band_eV": null}, {"charges": "-1/-2", "above_valence_band_eV": null, "below_conduction_band_eV": null}, {"charges": "-2/-3", "above_valence_band_eV": 0.38, "below_conduction_band_eV": 0.02}]}, "ground_state": {"method": "r²SCAN", "program": "our DFT code", "energy_above_hull_meV_per_atom": 0, "magnetic_order": "none"}, "notes_on_the_results": {"notes": ["VASP then ran HSE06 on three of the defect's structures and on the perfect cell, with the atoms held. Those are the states that were stable in r²SCAN or might become so, with any other spin that lay lowest in PBEsol but that neither of the two could hold, and the hybrid hasn't tested any other charge. The valence-band top is the perfect cell's highest level, moved by HSE06's own step from its k-point to the true top, and the gap of 0.4 eV is HSE06's by our DFT code. Spin–orbit coupling is left out, and may narrow that gap by up to a few tenths of an eV. The step from the perfect cell's highest filled level to the valence-band top is 0.26 eV, by two HSE06 runs in our DFT code on r²SCAN's structures: the perfect supercell at its one k-point, and the crystal's own cell on a k-mesh. Having only one k-point shifts that level, usually downwards through the exact exchange, and counting the step from it cancels that error.", "A carrier is widely spread in the hybrid. In so small a cell its exchange with itself and the size correction then make its level too deep, so that isn't settled. In our tests such acceptors came out 0.15 to 0.35 eV deeper than measured.", "As the Fermi level rises through the gap, the defect's charge goes from 0 to −1, then −2, then −3. (0/−1) is shallow: no supercell had that charge, and a hydrogen-like model with a calculated band mass of 0.43 free-electron masses binds it by roughly 0.013 eV. (−1/−2) isn't settled, and came out 0.24 eV above the valence-band top and 0.15 eV below the conduction-band bottom. (−2/−3) lies 0.38 eV above the valence-band top and 0.02 eV below the conduction-band bottom. No positive state was found to be stable in the gap.", "Counting from the valence-band top, the study from r²SCAN's energies, in the same gap, has (0/−1) not settled; (−1/−2) not settled. Not all of that study's levels are settled.", "At a charge of −3, it has 2 Cu at 2.49 to 2.53 Å and 3 Te at 2.53 to 2.56 Å, where Ti had 6 Te at 2.64 to 3.06 Å and 3 Cu at 2.79 to 2.97 Å (of which 1 Cu is now 3.27 Å away and 3 Te are now 3.68 to 3.78 Å away), and lies 1.0 Å off the site. At a charge of −2, with one unpaired electron, it has 5 Te at 2.59 to 3.12 Å and 2 Cu at 2.65 Å, where Ti had 6 Te at 2.64 to 3.06 Å and 3 Cu at 2.79 to 2.97 Å (of which 1 Cu is now 3.40 Å away and 1 Te is now 3.42 Å away), and lies 0.4 Å off the site. At a charge of −1, it has 5 Te at 2.58 to 3.08 Å and 2 Cu at 2.67 Å, where Ti had 6 Te at 2.64 to 3.06 Å and 3 Cu at 2.79 to 2.97 Å (of which 1 Cu is now 3.45 Å away and 1 Te is now 3.42 Å away), and lies 0.4 Å off the site.", "At a charge of −1 a carrier has a wide orbital, which in so small a cell gains up to 0.11 eV too much by exchange with itself, so it may be bound that much less.", "Where Cu has a partly filled d or f shell, its levels are less sure, since its structures and spins come from semilocal functionals, and a hybrid too can misplace such a shell. No run was made at a charge of 0, so a deeper state there isn't ruled out. No run was made at a positive charge, since the search stops where PBEsol shows no level of the defect's own for more holes, so such a state isn't ruled out. That near the conduction-band bottom, and at so high a charge, (−1/−2) and (−2/−3) may not lie in the gap at all, given the error of the correction for the cell's size.", "Each charge's spin was chosen at a k-point that splits degenerate levels, and in PBEsol unless another came close there, so a higher one may be the true one. With so narrow a gap in r²SCAN the bands are far from parabolic, so the band mass is rough, and so is a shallow level's depth. Only the nearest neighbours are listed, so longer bonds may be left out.", "The remaining notes are on the crystal's structure and ground state.", "Spin–orbit coupling takes the ground state's density of states at the Fermi level from 0.03 to 0.06 per eV per atom."]}, "run_times": {"this_property": ["Our DFT code, r²SCAN single point (12 atoms, 36 k-points): 7 s on 4 vCPUs (Intel Xeon 6975P-C).", "Our DFT code, HSE06 single point with band energies, 4 runs (12 atoms, 64 k-points): from 3.5 min (bands at 11 k-points) to 7.4 min (bands at 9 k-points) on 16 vCPUs, summing to 22 min.", "Our DFT code, HSE06 single point (12 atoms, 64 k-points): 2.6 min on 16 vCPUs (AMD EPYC).", "Our DFT code, r²SCAN single point with band energies (12 atoms, 80 k-points, bands at 4 k-points): 19 s on 4 vCPUs (AMD EPYC).", "Our DFT code, r²SCAN DFPT permittivity and Born charges with their ground state (12 atoms, 36 k-points): 3.2 min on 16 vCPUs (AMD EPYC).", "Our DFT code, r²SCAN DFPT Γ-point phonons with their ground state (12 atoms, 36 k-points): 15 min on 16 vCPUs (AMD EPYC).", "pydefect, finite-size charge corrections, 17 runs: 2 to 3 s each on 4 vCPUs, summing to 42 s.", "Our DFT code, HSE06 single point of the perfect supercell for the step to the valence-band top (48 atoms, 1 k-point): 15 s on 16 vCPUs (Intel Xeon).", "Our DFT code, HSE06 single point with band edges for the step to the valence-band top (12 atoms, 84 k-points): 23 s on 16 vCPUs (Intel Xeon).", "Its runs, timed or not, include those on the perfect crystal, and the semilocal search for the defect's structures."]}}